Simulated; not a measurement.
{"formula": "LaMnTeO6", "space_group": "C2/c", "property": "magnetocrystalline anisotropy and orbital moments", "method": {"name": "r²SCAN with spin–orbit coupling, in the projected form, by second variation", "program": "dft", "known_error": "Our tests hardly cover such a crystal, and so don't give its error. r²SCAN has no unique form for spins that can tilt. On 60 random magnets with small cells, in the DFT code but with older PAW data and coarser k-meshes, the spin–orbit part in its multicollinear form, which we trust less, differed from the projected form's by a median of 21%, and had the other sign for 6. In the projected form, second variation came within 10% of self-consistent runs for 56 of the 58 of those that had both."}, "notes": ["These values belong to the calculated collinear order, which may well not be the real one, and another order would have others.", "The anisotropy field is 2K/M, the magnetic hardness is √(K/μ₀M²), and the bound on the energy product is for a coercivity as large as that field.", "None of the insulators with first-row d³ or high-spin d⁵ ions that we set against measurement had a measured anisotropy over 0.3 meV per magnetic atom. Where the calculated one was larger, PBE and r²SCAN have differed by as much as a factor of two or three.", "An element's sites are numbered as they come in the structure.", "The remaining notes are on the crystal's structure and ground state.", "In our tests on oxides, the gap in r²SCAN with a U missed measured ones by 0.5 eV on average, and was about as often too wide as too narrow.", "r²SCAN+U can choose the wrong magnetic order, or give one to a crystal that really has none.", "With a U, an order of the d orbitals can distort a crystal far more than it really does."], "caution": "Some of these results are doubtful; see the notes after them.", "values": {"anisotropy_constant_MJ_per_m3": 0.95, "anisotropy_energy_meV_per_magnetic_atom": 0.73, "easy_axis": "[1 0 −0.42]", "hard_axis": "b", "direction_is_clear_of_the_known_error": null, "anisotropy_field_T": 6.3, "magnetic_hardness_parameter": 2.88, "bound_on_the_energy_product_kJ_per_m3": 29, "spin_magnetisation_T": 0.38, "orbital_moments_μB": {"spins along [1 0 −0.42]": {"Mn": -0.023}, "spins along [1 0 0.63]": {"Mn": -0.003}}}, "structure": {"cell": {"a": 5.342, "b": 8.825, "c": 10.396, "beta": 91.5}, "sites": [["La", "4a", 0, 0, 0], ["Mn", "4e", 0, 0.3284, 0.25], ["Te", "4e", 0, 0.6646, 0.25], ["O", "8f", 0.1253, 0.4956, 0.3534], ["O", "8f", 0.1617, 0.1962, 0.8628], ["O", "8f", 0.1936, 0.1766, 0.3478]], "relaxed_in": "r²SCAN+U (U = 1.7 eV on Mn)", "starting_structure": "a calculated one from the Open Quantum Materials Database"}, "ground_state": {"method": "r²SCAN+U", "program": "dft", "energy_above_hull_meV_per_atom": 0, "magnetic_order": "ferromagnetic", "kind_of_order_is_decided_in_this_method": false}, "notes_on_the_results": {"notes": ["These values may be far off, even in sign, since it is an insulator whose Mn has 4 of one spin's d orbitals, and none of the other's, over 80% full.", "Spin–orbit coupling is added to the collinear state by second variation. In r²SCAN the spin moments within atomic spheres are Mn 3.29, O2 0.06 μB. This calculation leaves out the U, so its moments and gap differ from the ground state's. Without spin–orbit coupling, and on a rough k-mesh, the gap is about 1.1 eV.", "The easiest direction comes out as [1 0 −0.42]. Spins along [1 0 0.63] cost 0.73 meV per magnetic atom more, and along b, the hardest, 0.77. The barrier between the first two is K = 0.95 MJ/m³.", "In meV per magnetic atom, the energy along [1 0 0.63] less that along [1 0 −0.42] is made of +0.72 from spin–orbit coupling in second variation and +0.00 from the dipolar fields between the atoms (without a sample's shape). Half the change in each element's spin–orbit energy is La +0.01, Mn +0.74, Te +0.01, O −0.03. That splits what two elements cause together equally between them, and would add up to the first part if second order were exact.", "Orbital moments are means over a site's atoms, projected on orthogonalised (Löwdin) atomic orbitals, in second variation, and positive where parallel to the atom's spin.", "The dipolar part is summed over the spin density of the run without spin–orbit coupling. It leaves out each atom's field on itself, taking an atom to be all the points that lie nearest to it. With touching spheres as the atoms, it would be +0.02 meV per magnetic atom, in place of +0.00.", "In its projected form, r²SCAN sees the spin density only along the direction that is being tested, so a tilt of the spins away from that direction has no exchange field.", "The finest k-mesh has 336 points, with a smearing of 0.05 eV. The directions are compared by their free energies at that smearing. The PAW data and the cutoff, of 594 eV, are the defaults of the DFT code.", "The anisotropy is for 0 K, and includes the dipolar energy. We haven't tested the orbital moments against measurements. The anisotropy belongs to the distorted crystal, and can be quite different in space group P-31c, with which the relaxation began.", "The remaining notes are on the crystal's structure and ground state.", "The crystal's relaxation began in space group P-31c with 18 atoms in the primitive cell, and didn't keep that symmetry.", "The magnetic order is undecided, since the lowest states are too close to rank with confidence.", "The gap depends on the order: in r²SCAN+U and on the same k-points, another state, with opposed spins and no net moment, has a gap that is 0.16 eV wider."]}, "run_times": {"this_property": ["r²SCAN single point (18 atoms, 42 k-points, spin-polarised): 23 s on 4 vCPUs (Intel Xeon).", "NumPy and SciPy, dipolar sum over the spin density: 11 s on 4 vCPUs (Intel Xeon).", "r²SCAN single point with force-theorem magnetic anisotropy, continued from the converged state, 2 runs (18 atoms, 42 k-points, spin-polarised): 79 s and 3.0 min (336-point k-mesh for the non-self-consistent bands) on 4 vCPUs (Intel Xeon).", "Together these used 20 vCPU-minutes."]}}